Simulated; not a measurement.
{"formula": "Zr4CS5", "space_group": "C2/m", "property": "Bader charges", "method": {"name": "r²SCAN, with Bader's analysis of the density", "program": "our DFT code", "known_error": "In our tests on over 100 crystals, our DFT code's and VASP's mean charges of an element differed by 0.01 e in the median, and by about 0.3 e at most, in perchlorates, where our DFT code's match a calculation with all the electrons."}, "notes": ["Sites are numbered by element in the order of the structure's list, and are given only where an element's atoms differ by 0.05 e or more.", "A Bader charge is not an oxidation state: in a salt it's usually smaller, and in an alloy it also counts how the atoms share the space.", "Our own script averages the atoms' charges, and gives any maximum of the density on a bond between two like atoms of a non-metal or metalloid to those atoms.", "Electrons between the atoms, as in an electride, count as an atom's unless the density has a maximum there."], "structure": {"cell": {"a": 15.675, "b": 3.555, "c": 7.168, "beta": 102.69}, "sites": [["Zr", "4i", 0.1537, 0, 0.0801], ["Zr", "4i", 0.4995, 0, 0.2289], ["C", "2a", 0, 0, 0], ["S", "2c", 0, 0, 0.5], ["S", "4i", 0.3306, 0, 0.1728], ["S", "4i", 0.3357, 0, 0.6671]], "relaxed_in": "r²SCAN", "starting_structure": "a calculated one from the Alexandria database"}, "values": {"mean_charges_e": {"Zr": 2.01, "C": -2.19, "S": -1.17}, "charges_of_unlike_sites_e": {"Zr1": 2.04, "Zr2": 1.98, "S1": -1.23, "S2": -1.22, "S3": -1.09}, "mean_basin_volumes_Å3": {"Zr": 12.5, "C": 16.4, "S": 25.7}}, "ground_state": {"method": "r²SCAN", "program": "our DFT code", "energy_above_hull_meV_per_atom": 44, "magnetic_order": "none"}, "run_times": {"this_property": ["Our DFT code, r²SCAN single point with Bader charges (10 atoms, 540 k-points): 16 s on 16 vCPUs (Intel Xeon)."]}}